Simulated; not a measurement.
{"formula": "Ti3IrC", "space_group": "Imma", "property": "Mössbauer parameters", "of": {"nucleus": "193Ir"}, "method": {"name": "r²SCAN", "program": "dft", "known_error": "These runs use's own PAW data, which differ from the ground state's."}, "notes": ["Spin–orbit coupling is left out, which can move the gradients at and beside Ir. In our tests it moved some heavy elements' by next to nothing, and Bi's in Bi₂Se₃ by over half."], "structure": {"cell": {"a": 5.834, "b": 8.193, "c": 5.888}, "sites": [["Ti", "4e", 0, 0.25, 0.0868], ["Ti", "8g", 0.25, 0.5486, 0.25], ["Ir", "4e", 0, 0.25, 0.5091], ["C", "4a", 0, 0, 0]], "relaxed_in": "r²SCAN", "starting_structure": "a calculated one from the Open Quantum Materials Database"}, "values": {"sites": {"Ir": {"isomer_shift_mm_per_s": 2.08, "quadrupole_splitting_mm_per_s": -1.68, "Vzz_1e21_V_per_m2": -10.8, "asymmetry": 0.21, "Vzz_axis": "along a"}}}, "ground_state": {"method": "r²SCAN", "program": "dft", "energy_above_hull_meV_per_atom": 45, "magnetic_order": "none"}, "notes_on_the_results": {"notes": ["The parameters are for atoms at rest. Velocities are for the γ ray of 73 keV. The splitting has the sign of eQVzz, for the ground level's tabulated quadrupole moment Q of +751 mb (Stone, IAEA, INDC(NDS)-0833, 2021).", "By Löwdin's projections in the DFT code, Ir's d orbitals hold 7.97 electrons, and dxy + dx²−y² − (dxz + dyz)/2 − dz² is +0.05, with z along the axis of Vzz. These counts move charge from anions to cations, so they compare only between sites with like neighbours, and to about 0.03 electron. A positive imbalance makes Vzz more positive, but uneven p orbitals, which aren't counted, often outweigh it.", "The isomer shift is against Ir metal, from the density at the nucleus by a straight line that is fitted to the measured shifts of 7 sites. So few sites make the known error itself unsure, and five of them are complex ions, which we calculated in salts of our own choice."]}, "run_times": {"this_property": ["r²SCAN single point with electric field gradients (10 atoms, 14×14×14 k-mesh): 2.9 min on 4 vCPUs (Intel Xeon).", "r²SCAN single point with electric field gradients on a coarser k-mesh as a check (10 atoms, 11×11×11 k-mesh): 39 s on 4 vCPUs (Intel Xeon).", "r²SCAN single point (10 atoms, 600 k-points): 22 s on 4 vCPUs (AMD EPYC).", "Together these used 16 vCPU-minutes."]}}